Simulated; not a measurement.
{"formula": "Sr6Ni5O15", "space_group": "R32", "property": "electric field gradients and quadrupole couplings", "method": {"name": "r²SCAN+U (U = 2.4 eV on Ni)", "program": "our DFT code", "known_error": "In our tests on 74 crystals, none a known magnet or with a U, 83 quadrupole couplings lay typically 10% from the measured ones, but small ones can be far off, and in four salts with nearly degenerate d orbitals Fe's Mössbauer splittings were mostly 1.6 to 3 times too large."}, "notes": ["The gradients are for atoms at rest. Vzz is the tensor's principal value of largest size. A coupling is the size of eQVzz/h, for the isotope's tabulated quadrupole moment Q (Stone, IAEA, INDC(NDS)-0833, 2021). A site's number counts its element's sites in the structure's order.", "The gradients are those of the magnetic state, whose order, uneven filling of the orbitals or slight distortion can give a site a gradient or an asymmetry that the structure's symmetry forbids. Where it makes a site's atoms differ, the largest is given. An NQR line leaves out the hyperfine field of that order, which would split it.", "The remaining notes are on the crystal's structure and ground state.", "In our tests on oxides of divalent Mn or Ni, the gap in r²SCAN with a U was mostly too narrow, by up to 1.8 eV.", "r²SCAN+U can choose the wrong magnetic order, or give one to a crystal that really has none."], "caution": "Some of these results are doubtful; see the notes after them.", "values": {"sites": {"Sr1": {"Vzz_1e21_V_per_m2": 3.03, "asymmetry": 0.19, "isotope": "87Sr", "quadrupole_coupling_size_MHz": 22.3, "highest_NQR_line_MHz": 3.71}, "Sr2": {"Vzz_1e21_V_per_m2": -7.98, "asymmetry": 0.52, "isotope": "87Sr", "quadrupole_coupling_size_MHz": 58.9, "highest_NQR_line_MHz": 9.6}, "Ni1": {"Vzz_1e21_V_per_m2": 6.09, "asymmetry": 0.0, "isotope": "61Ni", "quadrupole_coupling_size_MHz": 23.9, "highest_NQR_line_MHz": 11.9}, "Ni2": {"Vzz_1e21_V_per_m2": 0.54, "asymmetry": 0.0, "isotope": "61Ni", "quadrupole_coupling_size_MHz": 2.1, "highest_NQR_line_MHz": 1.05}, "Ni3": {"Vzz_1e21_V_per_m2": 1.26, "asymmetry": 0.0, "isotope": "61Ni", "quadrupole_coupling_size_MHz": 4.93, "highest_NQR_line_MHz": 2.46}, "O1": {"Vzz_1e21_V_per_m2": -12.8, "asymmetry": 0.05, "Vzz_axis": "at right angles to c", "isotope": "17O", "quadrupole_coupling_size_MHz": 7.94, "highest_NQR_line_MHz": 2.38}, "O2": {"Vzz_1e21_V_per_m2": -11.2, "asymmetry": 0.39, "Vzz_axis": "at right angles to c", "isotope": "17O", "quadrupole_coupling_size_MHz": 6.94, "highest_NQR_line_MHz": 2.02}, "O3": {"Vzz_1e21_V_per_m2": 12.9, "asymmetry": 0.37, "Vzz_axis": "towards a neighbouring Ni", "isotope": "17O", "quadrupole_coupling_size_MHz": 7.99, "highest_NQR_line_MHz": 2.34}}}, "structure": {"cell": {"a": 9.435, "c": 12.535}, "sites": [["Sr", "9d", 0.3534, 0, 0], ["Sr", "9e", 0.6648, 0, 0.5], ["Ni", "3a", 0, 0, 0], ["Ni", "6c", 0, 0, 0.2091], ["Ni", "6c", 0, 0, 0.4046], ["O", "9e", 0.1507, 0, 0.5], ["O", "18f", 0.0101, 0.8508, 0.6872], ["O", "18f", 0.0193, 0.1643, 0.1232]], "relaxed_in": "r²SCAN+U (U = 2.4 eV on Ni)", "starting_structure": "a guess, made by putting other elements into another crystal's structure, and relaxing or resizing it with learned potentials"}, "ground_state": {"method": "r²SCAN+U", "program": "our DFT code", "energy_above_hull_meV_per_atom": 9, "magnetic_order": "ferromagnetic", "kind_of_order_is_decided_in_this_method": false}, "notes_on_the_results": {"notes": ["By Löwdin's projections, O1's p orbital along the axis of Vzz holds 1.83 electrons, and the two across it 1.53 each on average; O2's p orbital along the axis of Vzz holds 1.82 electrons, and the two across it 1.56 each on average; O3's p orbital along the axis of Vzz holds 1.42 electrons, and the two across it 1.77 each on average. These counts move charge from anions to cations, so they compare only between sites with like neighbours, and to about 0.03 electron. In our tests such counts followed large changes of a gradient, but not always those of about 10%.", "The gradient at Ni1, Ni2 and Ni3 is less sure than the known error says. In our repeats of gradients over 0.3 × 10²¹ V/m² that passed our other checks, our DFT code's and VASP's sizes differed by over a quarter at 17 of 48 sites of Ni and 12 of 44 of Ir, against 4% of all others.", "The remaining notes are on the crystal's structure and ground state.", "The magnetic order is undecided, since the lowest states are too close to rank with confidence.", "The gap depends on the order: in r²SCAN+U and on the same k-points, another state, with opposed spins and no net moment, has a gap that is 0.07 eV wider."]}, "run_times": {"this_property": ["Our DFT code, r²SCAN+U single point with electric field gradients (26 atoms, 128 k-points, spin-polarised): 38 s on 16 vCPUs (AMD EPYC).", "Our DFT code, r²SCAN+U single point (26 atoms, 128 k-points, spin-polarised): 57 s on 16 vCPUs (AMD EPYC).", "Together these used 25 vCPU-minutes."]}}